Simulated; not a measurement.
{"formula": "Ba2LaSbO6", "space_group": "R-3", "property": "refractive index and optical absorption", "method": {"name": "r²SCAN by independent particles, moved to HSE06's gap, without excitons, local fields, phonons or spin–orbit coupling", "program": "dft", "known_error": "In our tests on 54 crystals with direct gaps over 1.2 eV, it missed the refractive index measured below the gap by 3% on average, while Abbe numbers were about a quarter too high, and absorption near the edge was often only half the measured."}, "notes": ["If p, d or f levels of Sb form a band edge, spin–orbit coupling mixes them, which can brighten a weak or forbidden transition, though not one that parity forbids. r²SCAN misplaces the f levels of La, so the transitions from or to them are unreliable.", "Coordinates of k are in the reciprocal axes of the conventional cell.", "The remaining notes are on the crystal's structure and ground state.", "The gap in r²SCAN is typically 20 to 30% too narrow, by our tests."], "values": {"refractive_index_at_long_wavelengths": 1.94, "electronic_permittivity": 3.76, "refractive_index_at_589_nm": 1.97, "refractive_index_at_589_nm_by_polarisation": {"across c": 1.98, "along c": 1.96}, "birefringence_at_long_wavelengths": 0.018, "birefringence_at_589_nm": 0.019, "abbe_number": 43, "onset_of_direct_absorption_at_1_per_μm_eV": 6.26, "onset_above_band_gap_eV": 0.4, "onset_of_direct_absorption_at_10_per_μm_eV": 6.55, "direct_absorption_at_589_nm_per_μm": 0, "efficiency_of_an_ideal_solar_cell_0.5_μm_thick_by_direct_absorption_percent": 0.0}, "structure": {"cell": {"a": 6.14, "c": 14.85}, "sites": [["Ba", "6c", 0, 0, 0.2519], ["La", "3a", 0, 0, 0], ["Sb", "3b", 0, 0, 0.5], ["O", "18f", 0.031, 0.4664, 0.2441]], "relaxed_in": "r²SCAN", "starting_structure": "a calculated one from the Materials Project"}, "ground_state": {"method": "r²SCAN", "program": "dft", "energy_above_hull_meV_per_atom": 0, "magnetic_order": "none"}, "notes_on_the_results": {"notes": ["Every transition is moved up by 1.02 eV, which makes the least direct gap 5.92 eV, as in HSE06. The band gap in HSE06 is 5.86 eV, and without phonons nothing is absorbed between the two.", "The transition across r²SCAN's least direct gap, at the zone-boundary point k = (0, 0.5, 1), is forbidden or nearly so: its Kane energy 2|p|²/m is under 0.01 eV. The first transition at that point whose mean Kane energy is 1 eV or more lies 0.85 eV higher.", "Direct absorption that is under 1 per μm, but can still matter in a thick piece, begins at the least direct gap of 5.92 eV.", "The polarisations' onsets lie close together: their spread, from where one reaches 1 per μm to where all do, is 0.02 eV.", "Up to 13 eV, the mean ε₂, smoothed, has a peak of 6.6 at 8.0 eV.", "The onsets share the error of HSE06's gap. In our tests on crystals other than halides to which it gave 4 to 6 eV, HSE06 missed 14 measured band gaps by 0.4 eV on average, nearly always too narrow, and 28 edges of absorption by as much, either way."]}, "run_times": {"this_property": ["HSE06 single point with band energies (10 atoms, 3×3×3 k-mesh, bands at 1 k-point): 22 s on 16 vCPUs (Intel Xeon).", "r²SCAN single point with independent-particle optics, 2 runs (10 atoms, 5×5×5 k-mesh): 13 s (1 k-point for the optics, 43 empty bands) and 3.9 min (56 empty bands) on 4 vCPUs (Intel Xeon).", "Together these used 22 vCPU-minutes."]}}